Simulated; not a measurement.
{"formula": "C21H14BrFO2S", "space_group": "P-1", "property": "effective masses", "method": {"name": "r²SCAN+rVV10 without spin–orbit coupling or phonons, as the bare bands' conductivity masses, averaged over each edge's carriers at 300 K", "program": "The DFT code and BoltzTraP2 26.3.1"}, "notes": ["A carrier's mass is the harmonic mean over directions.", "The distance to the next band is the least at one k-point, among the states within 0.1 eV of the edge.", "A density-of-states mass gives the effective density of states at 300 K, and can lie under the conductivity mass where a band isn't parabolic.", "Values are capped at 50 mₑ. A heavier mass is only rough, and the interpolation's noise can make it far too light.", "Coordinates of k are in the reciprocal axes of the conventional cell.", "The remaining notes are on the crystal's structure and ground state.", "In a crystal of molecules, the gap in r²SCAN+rVV10 was typically 35 to 45% narrower than by G₀W₀ in our tests."], "values": {"electron_mass_mₑ": 28, "electron_masses_by_direction_mₑ": {"at 16° from [11−1]": 14, "at 7° from [111]": 32, "at 20° from [1−10]": "over 50"}, "electron_density_of_states_mass_mₑ": 12, "effective_density_of_conduction_states_at_300_K_per_cm3": 1e+21, "conduction_bottom_at": "zone-boundary point k = (0, 0.5, 0)", "distance_to_the_next_conduction_band_eV": 0.08, "hole_mass_mₑ": 4.4, "hole_masses_by_direction_mₑ": {"at 3° from a": 2.0, "at 17° from the normal to the ab plane": 6.2, "at 2° from the normal to the ac plane": "over 50"}, "hole_density_of_states_mass_mₑ": 4.7, "effective_density_of_valence_states_at_300_K_per_cm3": 2.5e+20, "valence_top_at": "Γ", "distance_to_the_next_valence_band_eV": 0.23}, "structure": {"cell": {"a": 7.803, "b": 10.533, "c": 11.032, "alpha": 73, "beta": 73.41, "gamma": 80.63}, "sites": [["C", "2i", 0.0354, 0.0802, 0.1097], ["C", "2i", 0.067, 0.943, 0.3611], ["C", "2i", 0.0883, 0.6542, 0.7261], ["C", "2i", 0.086, 0.5674, 0.6538], ["C", "2i", 0.0957, 0.0459, 0.6711], ["C", "2i", 0.1114, 0.9786, 0.797], ["C", "2i", 0.1508, 0.6045, 0.8377], ["C", "2i", 0.142, 0.4331, 0.6897], ["C", "2i", 0.1959, 0.0709, 0.1442], ["C", "2i", 0.2141, 0.001, 0.2683], ["C", "2i", 0.2018, 0.3841, 0.803], ["C", "2i", 0.2084, 0.469, 0.8783], ["C", "2i", 0.2728, 0.4235, 0.996], ["C", "2i", 0.2871, 0.6789, 0.2333], ["C", "2i", 0.3255, 0.4642, 0.1667], ["C", "2i", 0.3396, 0.3039, 0.0658], ["C", "2i", 0.3364, 0.5325, 0.2536], ["C", "2i", 0.3745, 0.3282, 0.1781], ["C", "2i", 0.3982, 0.4545, 0.3612], ["C", "2i", 0.4399, 0.252, 0.2852], ["C", "2i", 0.4473, 0.3188, 0.3745], ["H", "2i", 0.0244, 0.132, 0.0111], ["H", "2i", 0.0427, 0.7585, 0.6951], ["H", "2i", 0.08, 0.8883, 0.4583], ["H", "2i", 0.1561, 0.6717, 0.8939], ["H", "2i", 0.1377, 0.3687, 0.6302], ["H", "2i", 0.1782, 0.6993, 0.3145], ["H", "2i", 0.2102, 0.0911, 0.5982], ["H", "2i", 0.2367, 0.9713, 0.8239], ["H", "2i", 0.2454, 0.2791, 0.8313], ["H", "2i", 0.2463, 0.7235, 0.1424], ["H", "2i", 0.3431, 0.9914, 0.29], ["H", "2i", 0.4009, 0.7291, 0.2302], ["H", "2i", 0.4091, 0.501, 0.4339], ["H", "2i", 0.4858, 0.1478, 0.2968], ["O", "2i", 0.2645, 0.5211, 0.0572], ["O", "2i", 0.4513, 0.9146, 0.9293], ["S", "2i", 0.3848, 0.1495, 0.0248], ["Br", "2i", 0.4651, 0.7795, 0.477], ["F", "2i", 0.0265, 0.6158, 0.5444]], "relaxed_in": "r²SCAN+rVV10", "starting_structure": "a measured one from the Crystallography Open Database"}, "ground_state": {"method": "r²SCAN+rVV10", "program": "dft", "energy_above_hull_meV_per_atom": 246, "magnetic_order": "none"}, "notes_on_the_results": {"notes": ["Electrons, whose edge lies at the zone-boundary point k = (0, 0.5, 0): 14.5 mₑ at 16° from [11−1], 32.0 at 7° from [111] and 140 at 20° from [1−10], with a harmonic mean of 28.0. Their density-of-states mass, with all bands and valleys, is 12.0 mₑ. At the edge's own wavevector, the next band lies 0.19 eV higher. Among the states within 0.1 eV of the edge, that vertical distance falls to about 0.08 eV.", "Holes, whose edge lies at Γ: 1.99 mₑ at 3° from a, 6.18 at 17° from the normal to the ab plane and 65 at 2° from the normal to the ac plane, with a harmonic mean of 4.41. Their density-of-states mass, with all bands and valleys, is 4.65 mₑ. At the edge's own wavevector, the next band lies 0.40 eV lower. Among the states within 0.1 eV of the edge, that vertical distance falls to about 0.23 eV."], "on_the_method": {"known_error": "We have no test on crystals of molecules or on bands as narrow as its electrons' and holes', whose masses depend strongly on the functional, and whose real carriers often hop as small polarons."}}, "run_times": {"this_property": ["r²SCAN+rVV10 single point with band energies, 5 runs (80 atoms, 12 k-points): from 17 s (bands at 37 k-points) to 5.0 min (bands at 320 k-points) on 16 vCPUs, summing to 8.2 min.", "BoltzTraP2, band interpolation and Boltzmann transport (80 atoms, 4 bands, 277 irreducible k-points): 2 s on 4 vCPUs (AMD EPYC).", "Together these used 2.2 vCPU-hours."]}}